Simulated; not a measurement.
{"formula": "K2TlCeBr6", "space_group": "P2_1/c", "property": "orbital make-up of the electronic states", "method": {"name": "r²SCAN+U (U = 1 eV on Ce), with Löwdin's projections of the states", "program": "dft", "known_error": "We haven't tested it with a U on an f shell, and without a U another choice of orbitals often changes a share by 10 to 60% of itself, and typically moves a centre by 0.1 eV, or by 0.3 for an early metal's d and 0.7 for a metal's p."}, "notes": ["The DFT code projects the states on free atoms' orbitals, made orthogonal by Löwdin's method, and our own script averages over energy, so counts and shares are approximate.", "A shell's centre is the mean energy of the middle 80% of its filled states, over all its element's atoms, and its marks are the means around their 10% and 90% points. Its count includes its share of the bonds, so a formally empty shell has one too.", "Energies are from the valence-band top, and states are counted down to −12 eV, or −17 for K 3p, Tl 6s, Tl 6p, Ce 5d and Br 4p. A shell may have gaps between its marks, so its centre is a mean and needn't be a level. Weight in a distant band can pull a mark far out, and the centre too.", "The U lowers the filled states of the shell that it acts on and raises the empty ones, so these figures depend on its size.", "The shares of the highest filled and the lowest empty state are means over any states that are degenerate with them. Those within 0.3 eV can differ, since a flatter band nearby can outweigh that state.", "The rest of the states lies in shells that aren't named, such as most elements' outer s, or in no orbital, as between the atoms. Most metals' empty p shells aren't projected on, so their neighbours' counts and shares take in part of that weight.", "The d shell of Ce is wide enough to take in part of the neighbours' states, so its weight in the filled states can be too high.", "These states are calculated without spin–orbit coupling, which would split Br 4p, Ce 4f and Tl 6p.", "The remaining notes are on the crystal's structure and ground state.", "In our tests on UO₂, CeO₂ and CeF₃, the gap in r²SCAN+U was about 1 to 3 eV too narrow (against the measured gaps in Chen and Kaltsoyannis, J. Phys. Chem. C 126, 11426, 2022; Lukens et al., Chemical Science, 2023; and Itoh et al., Journal of Luminescence, 2009).", "r²SCAN+U can choose the wrong magnetic order, or give one to a crystal that really has none."], "caution": "The crystal's structure or ground state is in some doubt; see the notes after the results.", "values": {"filled_shells": {"K 3p": {"electrons_per_atom": 6.0, "centre_eV": -13.27, "lower_mark_eV": -13.4, "upper_mark_eV": -13.2}, "Tl 6s": {"electrons_per_atom": 2.0, "centre_eV": -4.13, "lower_mark_eV": -5.1, "upper_mark_eV": -1.0}, "Tl 6p": {"electrons_per_atom": 0.8, "centre_eV": null, "lower_mark_eV": null, "upper_mark_eV": -2.1}, "Ce 5d": {"electrons_per_atom": 1.6, "centre_eV": null, "lower_mark_eV": null, "upper_mark_eV": -2.2}, "Ce 4f": {"electrons_per_atom": 1.2, "centre_eV": -0.14, "lower_mark_eV": -1.8, "upper_mark_eV": 0.0}, "Br 4p": {"electrons_per_atom": 5.5, "centre_eV": -2.27, "lower_mark_eV": -3.1, "upper_mark_eV": -1.6}}, "shares_within_0.3_eV_of_the_valence_band_top_percent": {"Ce 4f": 100}, "shares_within_0.3_eV_of_the_conduction_band_bottom_percent": {"Ce 4f": 96, "Br 4p": 3, "Tl 6p": 1, "the rest": 1}, "shares_of_the_highest_filled_state_percent": {"Ce 4f": 100}, "shares_of_the_lowest_empty_state_percent": {"Ce 4f": 95, "Tl 6p": 2, "Br 4p": 1, "the rest": 1}, "other_spins_edge_below_the_valence_band_top_eV": 0.95, "other_spins_edge_above_the_conduction_band_bottom_eV": 0.86, "top_and_bottom_have_opposite_spins": false}, "structure": {"cell": {"a": 7.81, "b": 8.558, "c": 13.391, "beta": 122.42}, "sites": [["K", "4e", 0.2027, 0.0899, 0.7401], ["Tl", "2a", 0, 0, 0], ["Ce", "2d", 0.5, 0, 0.5], ["Br", "4e", 0.1354, 0.1723, 0.4401], ["Br", "4e", 0.2575, 0.7127, 0.4175], ["Br", "4e", 0.4125, 0.0655, 0.263]], "relaxed_in": "r²SCAN+U (U = 1 eV on Ce)", "starting_structure": "a calculated one from the Alexandria database"}, "ground_state": {"method": "r²SCAN+U", "program": "dft", "energy_above_hull_meV_per_atom": 26, "magnetic_order": "ferromagnetic", "kind_of_order_is_decided_in_this_method": false}, "notes_on_the_results": {"notes": ["Part of Tl 6p lies far down, among the s bands, which pull its lower mark down to −14.4 eV, and can pull its centre too, which comes out at −4.54 eV, so neither is given as a value.", "Part of Ce 5d lies far down, among the s bands, which pull its lower mark down to −14.0 eV, and can pull its centre too, which comes out at −3.84 eV, so neither is given as a value.", "The highest energy at which K 3p holds most of the states is −13.16 eV, and the next band begins 2.50 eV above that.", "The remaining notes are on the crystal's structure and ground state.", "The magnetic order is undecided, since the lowest states are too close to rank with confidence. The spins lie 7.8 Å or more apart and hardly couple, so they would be paramagnetic at all but the lowest temperatures.", "The electrons with a U may settle in several states, and this is the lowest that a search found in this cell."]}, "run_times": {"this_property": ["r²SCAN+U single point with density of states (20 atoms, 36 k-points, 245-point k-mesh for the density of states, spin-polarised): 2.4 min on 16 vCPUs (Intel Xeon)."]}}